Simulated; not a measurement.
{"formula": "ThCo", "space_group": "Cmcm", "property": "electric field gradients and quadrupole couplings", "method": {"name": "r²SCAN", "program": "dft", "known_error": "In our tests on 74 crystals, 83 quadrupole couplings of various elements lay typically 10% from the measured ones, and within 25% four times in five, though small ones can be far off."}, "notes": ["The gradients are for atoms at rest. Vzz is the tensor's principal value of largest size. A coupling is the size of eQVzz/h, for the isotope's tabulated quadrupole moment Q (Stone, IAEA, INDC(NDS)-0833, 2021).", "Spin–orbit coupling is left out, which can move the gradients at and beside Th. In our tests it moved some heavy elements' by next to nothing, and Bi's in Bi₂Se₃ by over half.", "We haven't compared a gradient at Th with measurement, so the known error doesn't cover it."], "caution": "Some of these results are doubtful; see the notes after them.", "values": {"sites": {"Th": {"Vzz_1e21_V_per_m2": -22.6, "asymmetry": 0.02, "isotope": "229Th", "quadrupole_coupling_size_MHz": 1701, "highest_NQR_line_MHz": 510}, "Co": {"Vzz_1e21_V_per_m2": -4.36, "asymmetry": 0.57, "Vzz_axis": "along b", "isotope": "59Co", "quadrupole_coupling_size_MHz": 44.3, "highest_NQR_line_MHz": 9.16}}}, "structure": {"cell": {"a": 3.691, "b": 11.252, "c": 3.933}, "sites": [["Th", "4c", 0, 0.1322, 0.25], ["Co", "4c", 0, 0.4088, 0.25]], "relaxed_in": "r²SCAN", "starting_structure": "a measured one from the Crystallography Open Database"}, "ground_state": {"method": "r²SCAN", "program": "dft", "energy_above_hull_meV_per_atom": 0, "magnetic_order": "none"}, "notes_on_the_results": {"notes": ["By Löwdin's projections, Co's d orbitals hold 7.96 electrons, and dxy + dx²−y² − (dxz + dyz)/2 − dz² is +0.05, with z along the axis of Vzz. These counts move charge from anions to cations, so they compare only between sites with like neighbours, and to about 0.03 electron. A positive imbalance makes Vzz more positive, but uneven p orbitals, which aren't counted, often outweigh it.", "At Th, a coarser mesh of k-points may change the gradient by up to a quarter, or by 0.04 × 10²¹ V/m² where it is small.", "The remaining notes are on the crystal's structure and ground state.", "Only estimates put some other structures of this formula higher, so one may still be lower. They rest partly on a stored DFT result in the DFT code's r²SCAN, and partly on structures that a learned potential relaxed, and DFT didn't."]}, "run_times": {"this_property": ["r²SCAN single point with electric field gradients, 2 runs (4 atoms): 13 s (4,992 k-points) and 29 s (11,760 k-points) on 16 vCPUs (AMD EPYC).", "r²SCAN single point (4 atoms, 2,700 k-points): 33 s on 4 vCPUs (AMD EPYC).", "Together these used 13 vCPU-minutes."]}}